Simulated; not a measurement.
{"formula": "Y4Zr3O12", "space_group": "P-1", "property": "point defect", "of": {"defect": "interstitial H"}, "method": {"name": "DD-RSH-CAM supercell at one k-point, with the atoms held where r²SCAN left them after a search in PBEsol, and corrected for its size", "program": "VASP 6.6.1, with our DFT code for the band gap and the permittivities, and pydefect 0.10.1 for the correction", "known_error": "Hydrogen's levels were 0.13 eV from measured ones on average in eight semiconductors, though in wide gaps it came out deep where a shallow state is also seen."}, "notes": ["Charges from +1 to −3 were calculated, in a supercell of 76 atoms whose images lie 9.7 Å apart. There, at one mean-value k-point, away from Γ, VASP relaxed 17 defect structures with PBEsol, and then, with r²SCAN, the best at each charge that the defect held. A relaxation stops, often at its first step in the second functional, once it is predicted to gain under 4 meV more in the first or 8 meV in the second, and that gain is counted. One that runs out of steps may have up to 50 meV left. The size correction (after Kumagai and Oba) uses a static permittivity of 17 to 22 by axis.", "The study in r²SCAN has these doubts. A charge more negative than −1 would be unusual for this defect, and isn't counted. Its last electrons may be trapped on the host's atoms beside it. Whether a charge more negative than −1 is stable isn't known, since that turns on an energy that this method can't give. The hybrid ran only on its structures, so a level beside a charge of −2 isn't settled here either.", "Only its likeliest places were calculated, so a lower one may have been missed. Only the nearest neighbours are listed, so longer bonds may be left out.", "The remaining notes are on the crystal's structure and ground state.", "The gap in r²SCAN is typically 20 to 30% too narrow, by our tests."], "caution": "Some of these results are doubtful; see the notes after them.", "structure": {"cell": {"a": 6.318, "b": 6.37, "c": 6.552, "alpha": 99.88, "beta": 98.48, "gamma": 99.61}, "sites": [["Y", "2i", 0.3027, 0.1345, 0.6097], ["Y", "2i", 0.3871, 0.6996, 0.8659], ["Zr", "1a", 0, 0, 0], ["Zr", "2i", 0.1518, 0.6025, 0.3301], ["O", "2i", 0.0224, 0.6788, 0.8823], ["O", "2i", 0.0787, 0.9126, 0.3046], ["O", "2i", 0.1716, 0.4303, 0.5746], ["O", "2i", 0.3138, 0.0662, 0.9406], ["O", "2i", 0.4114, 0.8115, 0.5657], ["O", "2i", 0.4137, 0.5837, 0.1795]], "relaxed_in": "r²SCAN", "starting_structure": "a calculated one from the Materials Project"}, "values": {"host_band_gap_eV": 7.16, "stable_charges": [1, -1], "further_charges_may_be_stable": true, "transition_levels": [{"charges": "+1/-1", "above_valence_band_eV": 4.59, "below_conduction_band_eV": 2.57}]}, "ground_state": {"method": "r²SCAN", "program": "our DFT code", "energy_above_hull_meV_per_atom": 0, "magnetic_order": "none"}, "notes_on_the_results": {"notes": ["VASP then ran DD-RSH-CAM on five of the defect's structures and on the perfect cell, with the atoms held. Those are the states that were stable in r²SCAN or might become so, and the hybrid hasn't tested any other charge. The valence-band top is the perfect cell's highest level, moved by r²SCAN's step from its k-point to the true top, and the gap of 7.2 eV is DD-RSH-CAM's by our DFT code. DD-RSH-CAM's share of exact exchange falls from 100% at short range to 24% at long range, which is the inverse of the crystal's electronic permittivity, and is half way between at 0.3 Å. Where a band edge is made of d levels whose shell isn't full, DD-RSH-CAM's gap can be far too wide: by 1 to 3 eV in the monoxides from MnO to NiO (Liu et al., 2020, J. Phys.: Condens. Matter 32, 015502). In our tests it is 0.7 eV too wide in TiO₂, whose shell is empty, and in LiCoO₂, whose cobalt has no moment, it is 6.5 eV where HSE06 gives 4.2.", "As the Fermi level rises through the gap, the defect's charge seems to go from +1 to −1, then −3. (+1/−1) lies 4.59 eV above the valence-band top and 2.57 eV below the conduction-band bottom. It takes more than one electron at once (negative U), and there the charge 0 lies 1.74 eV higher. (−1/−3) isn't settled, and came out 6.43 eV above the valence-band top and 0.72 eV below the conduction-band bottom. It takes more than one electron at once, but there the charge −2 lies 0.02 eV higher, so near that a negative U isn't shown.", "Counting from the valence-band top, the study from r²SCAN's energies, in HSE06's gap of 5.8 eV, has (+1/−1) at 3.52 eV; (−1/−2) at 5.40 eV; (−2/−3) at 5.40 eV. That puts (+1/−1) 2.31 eV, (−1/−2) 0.43 eV and (−2/−3) 0.43 eV below HSE06's conduction-band bottom. Not all of that study's levels are settled.", "At a charge of +1, it has 1 O at 1.01 Å. At a charge of −1, it has 2 Zr at 2.12 to 2.21 Å, 6 O at 2.36 to 2.55 Å and 2 Y at 2.40 to 2.48 Å. At a charge of −3, it has 2 Zr at 1.99 to 2.10 Å and 2 Y at 2.37 to 2.50 Å."]}, "run_times": {"this_property": ["Our DFT code, r²SCAN DFPT permittivity and Born charges with their ground state (19 atoms, 48 k-points, further k-points of its own for the field's response): 25 s on 4 vCPUs (AMD EPYC 9R45).", "Our DFT code, RPA@r²SCAN dielectric matrix at one q-point with its ground state (19 atoms, 2 k-points, 1,051 empty bands, 150 eV screening cutoff): 25 s on 16 vCPUs (AMD EPYC).", "Our DFT code, DD-RSH-CAM single point (19 atoms, 3×3×3 k-mesh): 71 s on 16 vCPUs (Intel Xeon 6975P-C).", "Our DFT code, DD-RSH-CAM's screened stand-in single point with band energies (19 atoms, 3×3×3 k-mesh, bands at 8 k-points): 2.6 min on 16 vCPUs (Intel Xeon).", "Our DFT code, r²SCAN single point (19 atoms, 48 k-points): 14 s on 4 vCPUs (Intel Xeon).", "Our DFT code, HSE06 single point with band energies (19 atoms, 3×3×3 k-mesh, bands at 8 k-points): 1.9 min on 16 vCPUs (Intel Xeon).", "Our DFT code, r²SCAN single point with band energies (19 atoms, 100 k-points, bands at 4 k-points): 33 s on 4 vCPUs (Intel Xeon Platinum 8488C).", "Our DFT code, r²SCAN DFPT Γ-point phonons, permittivity and Born charges with their ground state (19 atoms, 48 k-points, further k-points of its own for the field's response): 32 s on 16 vCPUs (AMD EPYC).", "pydefect, finite-size charge corrections, 23 runs: 2 to 4 s each on 4 vCPUs (AMD EPYC), summing to 52 s.", "Its runs, timed or not, include those on the perfect crystal, and the semilocal search for the defect's structures."]}}